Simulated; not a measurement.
{"series": "Interstitial H at the dislocations of diamond", "what_changes": "the dislocation", "about": "These values are gathered from the members' own records, and the series may have further members that aren't given here. A pair of members is compared in the methods that have both. The methods disagree on it if two put it in opposite orders, each by more than any stated margin, and it's otherwise too close to tell if one is within that margin. Signs are counted likewise. A percentage is null where the mean size is within the margin. Agreement between methods doesn't show that they're right.", "quantities": [{"quantity": "the binding energy at the best place found, with the Fermi level at mid-gap unless a note says otherwise, in eV (positive for attraction)", "methods_and_checks": ["Plane-wave PAW DFT, on periodic arrays of dislocations 1 to 4 nm apart. r²SCAN relaxed the structures, and the other methods are single points. This kind of calculation missed its small check against measurements. In Si, r²SCAN binds neutral O 44% and neutral B 90% more strongly than measured, and neutral Au 53% more weakly, though measurements average over sites. A weaker check of sites, mostly against images of nitride alloys, passed with 9 of 10: in eight cases in GaN, AlN and diamond (four from one experiment) r²SCAN puts the solute on the observed side of the core, as its size alone would, and in GaN it picks the dislocation that gathers more Al, but not the one that gathers more Mg. Binding energies in other hosts, and the charge levels, are unchecked."], "members": [{"member": "30° Shockley partial", "note": "Its record lists doubts.", "r²SCAN": 3.1, "HSE06": 3.07, "dielectric-dependent r²SCAN hybrid": 3.17}, {"member": "90° Shockley partial (double period)", "r²SCAN": 2.86, "HSE06": 2.9, "dielectric-dependent r²SCAN hybrid": 2.93}, {"member": "Frank partial of interstitial type", "r²SCAN": 3.89, "HSE06": 3.95, "dielectric-dependent r²SCAN hybrid": 4.01}, {"member": "perfect 60° dislocation (glide set)", "r²SCAN": 4.05, "HSE06": 4.11, "dielectric-dependent r²SCAN hybrid": 4.17}, {"member": "Lomer edge dislocation", "note": "Its record lists doubts.", "r²SCAN": 3.92, "HSE06": 4.01, "dielectric-dependent r²SCAN hybrid": 4.05}], "agreement": {"margin": 0.03, "all methods": {"on_each_member's_sign": {"agree": 5, "disagree": 0}, "on_each_pair's_order": {"agree": 9, "disagree": 0, "too_close_to_tell": 1}}, "HSE06 against r²SCAN": {"on_each_member's_sign": {"agree": 5, "disagree": 0}, "on_each_pair's_order": {"agree": 9, "disagree": 0, "too_close_to_tell": 1}, "mean_difference": 0.044, "mean_absolute_difference_as_percent_of_the_mean_size": 1.6, "mean_absolute_difference_in_changes_between_members_as_percent_of_their_mean_size": 8.1}, "dielectric-dependent r²SCAN hybrid against r²SCAN": {"on_each_member's_sign": {"agree": 5, "disagree": 0}, "on_each_pair's_order": {"agree": 9, "disagree": 0, "too_close_to_tell": 1}, "mean_difference": 0.102, "mean_absolute_difference_as_percent_of_the_mean_size": 2.9, "mean_absolute_difference_in_changes_between_members_as_percent_of_their_mean_size": 5.3}}}]}